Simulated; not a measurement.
{"formula": "Ta4Ga2N", "space_group": "Pbam", "property": "Bader charges", "method": {"name": "r²SCAN, with Bader's analysis of the density", "program": "our DFT code", "known_error": "In our tests on over 100 crystals, our DFT code's and VASP's mean charges of an element differed by 0.01 e in the median, and by about 0.3 e at most, in perchlorates, where our DFT code's match a calculation with all the electrons."}, "notes": ["Sites are numbered by element in the order of the structure's list, and are given only where an element's atoms differ by 0.05 e or more.", "A Bader charge is not an oxidation state: in a salt it's usually smaller, and in an alloy it also counts how the atoms share the space.", "Our own script averages the atoms' charges, and gives any maximum of the density on a bond between two like atoms of a non-metal or metalloid to those atoms.", "Electrons between the atoms, as in an electride, count as an atom's unless the density has a maximum there.", "The values leave out spin–orbit coupling."], "structure": {"cell": {"a": 7.206, "b": 9.857, "c": 3.04}, "sites": [["Ta", "4g", 0.1818, 0.08, 0], ["Ta", "4h", 0.1389, 0.8024, 0.5], ["Ga", "4g", 0.0621, 0.3734, 0], ["N", "2b", 0, 0, 0.5]], "relaxed_in": "r²SCAN", "starting_structure": "a calculated one from the Alexandria database"}, "values": {"mean_charges_e": {"Ta": 0.78, "Ga": -0.63, "N": -1.85}, "charges_of_unlike_sites_e": {"Ta1": 0.87, "Ta2": 0.69}, "mean_basin_volumes_Å3": {"Ta": 16.0, "Ga": 17.1, "N": 9.9}}, "ground_state": {"method": "r²SCAN", "program": "our DFT code", "energy_above_hull_meV_per_atom": 112, "magnetic_order": "none"}, "run_times": {"this_property": ["Our DFT code, r²SCAN single point with Bader charges (14 atoms, 440 k-points): 17 s on 16 vCPUs (AMD EPYC)."]}}